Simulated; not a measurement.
{"formula": "V6Cr5Al", "space_group": "Immm", "property": "magnetic moments under pressure", "method": {"name": "r²SCAN, from cells of slightly less and more volume with the shape and atoms relaxed, at 0 K", "program": "dft", "known_error": "In our tests of r²SCAN on three strongly magnetic metals, the net moment's fall with pressure was within 12% of the measured one in two of them, but three times too small in YFe₂, and in 29 crystals whose d ln m/d ln V was 1 or more, another meta-GGA found no magnetic order in half, and typically differed by a factor of two in the rest."}, "notes": ["r²SCAN can give V, Cr or Mn moments that are too large, or that the real metal lacks, and may then make it far too soft. In one test, on ten metals in which a third or more of the atoms were of those elements and had at least 1 μB, three bulk moduli were 24 to 43% below the measured ones, and the rest within 18%.", "The remaining notes are on the crystal's structure and ground state.", "r²SCAN puts the magnetic metals Cr, Fe and Co too low in energy beside many of their compounds, so one that has been made can seem unstable, most of all where that element is among its competing phases.", "r²SCAN can give a metal moments that are too large, or that the real one lacks, and can choose the wrong order."], "structure": {"cell": {"a": 4.162, "b": 5.941, "c": 12.542}, "sites": [["V", "4g", 0, 0.2339, 0], ["V", "8l", 0, 0.2557, 0.3294], ["Cr", "2b", 0, 0.5, 0.5], ["Cr", "4i", 0, 0, 0.1686], ["Cr", "4j", 0.5, 0, 0.3395], ["Al", "2c", 0.5, 0.5, 0]], "relaxed_in": "r²SCAN", "starting_structure": "a calculated one from the Alexandria database"}, "values": {"log_moment_slope_with_log_volume": 5.3, "hydrostatic_bulk_modulus_GPa": 126}, "ground_state": {"method": "r²SCAN", "program": "dft", "energy_above_hull_meV_per_atom": 66, "magnetic_order": "ferrimagnetic"}, "notes_on_the_results": {"notes": ["With 2% less and more volume (steps of 0.02 in ln V), and the shape and atoms relaxed, in the same magnetic order, the pressure changes by +2.66 and −2.37 GPa, which is a bulk modulus of 126 GPa. Each 1% of volume changes a by 0.31%, b by 0.35% and c by 0.34%.", "The integral of the spin density's size, which is 1.25 μB per atom, changes by −10.88% when squeezed and by +10.32% when stretched, so d ln m/d ln V is 5.30. The net moment changes by +0.060 and −0.091 μB per formula unit."]}, "run_times": {"this_property": ["r²SCAN relaxation in a fixed cell, 6 runs (12 atoms, 560 k-points, spin-polarised): from 25 s (3 steps) to 1.8 min (4 steps) on 16 vCPUs (Intel Xeon), summing to 6.2 min."]}}